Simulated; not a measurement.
{"formula": "GaSb", "space_group": "F-43m", "property": "sound speeds, the Debye temperature, and rough estimates of the thermal conductivity", "method": {"name": "Christoffel's equation for sound, starting from the crystal as relaxed in AM05", "program": "VASP 6.6.1", "run_in": "AM05", "by_quantity": ["Debye temperature, longitudinal speed of sound, transverse speed of sound: AM05, from the elastic constants"], "in_general": "The elastic constants, from strained cells in the ground state's own method, give the speeds and the Debye temperature. Cahill's model gives the conductivity of a glass, and Slack's formula a rough one for the crystal, with no scattering calculated and the anharmonicity guessed from Poisson's ratio. In our test on 51 measured crystals, with r²SCAN's elastic constants, Slack's was typically off by a factor of 2.6, either way. The ground state's own program gives the stresses. Our own scripts fit the elastic constants to them, and apply the published formulas."}, "values": {"longitudinal_sound_speed_of_a_polycrystal_in_km/s": 4.07, "shear_sound_speed_of_a_polycrystal_in_km/s": 2.39, "Debye_mean_of_the_sound_speeds_in_km/s": 2.64, "highest_sound_speed_in_any_direction_in_km/s": 4.31, "lowest_sound_speed_in_any_direction_in_km/s": 2.01, "acoustic_impedance_of_a_polycrystal_in_MRayl": 22.5, "Debye_temperature_from_the_elastic_constants_in_K": 256, "least_lattice_thermal_conductivity_at_300_K_by_Cahill's_model_in_W/(m_K)": 0.5, "lattice_thermal_conductivity_at_300_K_by_Slack's_formula_in_W/(m_K)": null}, "structure": {"cell": {"a": 6.126}, "sites": [["Ga", "4a", 0, 0, 0], ["Sb", "4c", 0.25, 0.25, 0.25]], "relaxed_in": "AM05", "starting_structure": "a calculated one from the Materials Project"}, "notes_on_the_results": {"notes": ["Sound, from the elastic constants by VASP's AM05: in a polycrystal 4.07 km/s lengthwise and 2.39 in shear, from a bulk modulus of 49.5 GPa, a shear modulus of 31.7 GPa and a density of 5.53 g/cm³. Its acoustic impedance is 22.5 MRayl.", "The three waves' speeds in km/s are 3.79, 2.69 and 2.69 along a. Over all directions they range from 2.01 to 4.31.", "Debye temperature: 256 K, from a mean speed of 2.64 km/s, which is over the single crystal's directions and weights the slowest waves most.", "Cahill's model gives 0.50 W/(m K) at 300 K for the conductivity that its lattice would have as a glass, which is roughly the least that it could have.", "In AM05 it is a metal, whose electrons carry and scatter heat, so Slack's estimate is left out."]}, "run_times": {"this_calculation": ["The learned potential PET-OMat, finite-difference Hessian to precondition DFT's relaxation, 2 runs (2 atoms): 8 to 9 s each on 4 vCPUs (AMD EPYC).", "VASP, AM05 relaxation in a fixed cell for the elastic constants, 2 runs (2 atoms, 19×19×19 k-mesh, 3 steps): 5.1 min each on 16 vCPUs (AMD EPYC).", "Together these used 2.7 vCPU-hours."]}}